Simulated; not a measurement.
{"formula": "HfFe4As2", "space_group": "P4_2/mnm", "property": "magnetic ground state among collinear orders", "method": {"name": "r²SCAN", "program": "dft", "known_error": "On metals of V to Ni other than oxides and halides in our tests, it told rightly whether a magnet has a net moment or is an antiferromagnet in 82 of 96, made strong magnets' net moments 14% too large on average, and gave moments to 13 of 22 that have no magnetic order. Its competing phases and elements may have used any of our builds. Put on one zero, their energies agreed within 0.13 meV per atom in nine of ten, but about one magnetic run in fifty ended in another state."}, "notes": ["The moments are spins alone, and a site's is that within a sphere whose radius is about 0.4 of its atom's shortest bond.", "The values with spin–orbit coupling rest on a further run, with no atom moved and the spins started along c. All the others leave it out.", "Moments that are too large can reverse the polarisation's sign, as they do in iron.", "r²SCAN puts the magnetic metals Cr, Fe and Co too low in energy beside many of their compounds, so one that has been made can seem unstable, most of all where that element is among its competing phases.", "In our tests r²SCAN made most magnetic metals' net moments too large, a few by over half. A weak moment can be several times too large, and even a large one may not be real."], "caution": "Some of these results are doubtful; see the notes after them.", "structure": {"cell": {"a": 7.111, "c": 3.848}, "sites": [["Hf", "2a", 0, 0, 0], ["Fe", "8i", 0.1503, 0.5954, 0], ["As", "4f", 0.2912, 0.2912, 0]], "relaxed_in": "r²SCAN", "starting_structure": "a calculated one, made by putting other elements into a structure from the Materials Project or the Crystallography Open Database and relaxing it with the learned potential PET-OMat"}, "values": {"magnetic_order": "ferromagnetic", "kind_of_order_is_decided_in_this_method": true, "net_moment_μB_per_formula_unit": 9.64, "magnetisation_T": 1.16, "site_moments_μB": {"Hf": -0.2, "Fe": 2.59}, "spin_polarisation_at_fermi_level_percent": -58, "with_spin_orbit": {"sizes_of_spin_moments_μB": {"Hf": 0.2, "Fe": 2.58}, "net_spin_moment_μB_per_formula_unit": 9.61}, "without_it_on_the_same_k_points": {"sizes_of_spin_moments_μB": {"Hf": 0.2, "Fe": 2.58}, "net_spin_moment_μB_per_formula_unit": 9.62}, "list_of_orders": [{"order": "parallel spins", "energy_meV_per_magnetic_atom": 0}, {"order": "spins opposed in none of the Fe–Fe pairs at 2.53 Å, half at 2.63 Å and all at 4.48 Å", "energy_meV_per_magnetic_atom": 65}, {"order": "spins opposed in none of the Fe–Fe pairs at 2.53 Å, half at 2.63 Å and none at 4.48 Å", "energy_meV_per_magnetic_atom": 79}, {"order": "spins opposed in 1/4 of the Fe–Fe pairs at 2.53 Å, 1/4 at 2.63 Å and half at 4.48 Å", "energy_meV_per_magnetic_atom": 95}, {"order": "spins opposed in all of the Fe–Fe pairs at 2.53 Å, half at 2.63 Å and none at 4.48 Å", "energy_meV_per_magnetic_atom": 104}]}, "ground_state": {"method": "r²SCAN", "program": "dft", "energy_above_hull_meV_per_atom": 91}, "notes_on_the_results": {"notes": ["By their coarse meshes of k-points, the list's energies can be several meV off.", "The polarisation is averaged over about 0.1 eV, and is negative since it favours the minority spin.", "This is the lowest state found from 17 collinear starts. The list's distances and energies, per Fe, are from rougher runs with fewer k-points, on the structure relaxed from parallel spins. With the two compared states relaxed and with the full k-points, the best other state lies 57 meV per Fe higher. The list leaves out further states, from +115 up."]}}